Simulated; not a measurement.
{"formula": "Sr4BiTe3", "space_group": "Pm-3m", "property": "optical response and colour of a metal", "method": {"name": "r²SCAN+rVV10", "program": "dft", "known_error": "In our tests on 21 metals, its reflectance near 633 nm missed the measured one by 4 percentage points in the median, but by 19 to 28 in copper, TiN and AuAl₂, and in an earlier test by 38 in VN."}, "notes": ["The spectrum is that of independent particles, without local fields or spin–orbit coupling. The free electrons' damping isn't calculated, but taken as 0.1 eV. The transitions between bands are smeared by 0.1 eV, and their lifetimes, which would smooth peaks and dips, are left out.", "A reflectance is a flat surface's at normal incidence, and the colour is that of its mirror reflection in daylight. They and ε are means over polarisations. The film is free-standing and has that mean ε, and the sunlight is AM1.5G. The sphere is far smaller than the wavelength, and a value for a range is a mean over photon energy.", "These are the figures of the magnetic order that is given, and can change much with that order. The plasma energy and colour can be far off if the moments are false.", "The lowest plasmon is taken as the first energy at which ε₁ rises through zero with an ε₂ under 2, or under 5 if that zero is sharp. The strongest peak of energy loss can lie far higher."], "caution": "The crystal's structure or ground state is in some doubt; see the notes after the results.", "values": {"unscreened_plasma_energy_of_free_electrons_eV": 2.06, "lowest_plasmon_eV": 1.08, "interband_onset_eV": null, "width_of_clear_window_above_plasmon_eV": 0.0, "reflectance_percent": {"450 nm": 22, "550 nm": 16, "633 nm": 12, "650 nm": 12}, "permittivity_at_633_nm": {"ε1": 4.3, "ε2": 0.55}, "interband_ε2": {"0.5 eV": 18, "0.75 eV": 1.8, "1 eV": 1.5, "1.25 eV": 0.56, "1.5 eV": 1.7, "2 eV": 0.43, "3 eV": 2.7, "5 eV": 6.7}, "colour_CIELAB": {"L*": 47, "a*": 0, "b*": -12, "C*": 12}, "sunlight_absorbed_by_an_opaque_piece_percent": 78, "daylight_through_a_10_nm_film_percent": 88, "absorption_of_a_small_sphere_in_water_um2_per_um3": {"400 to 700 nm": 2.9, "700 to 1350 nm": 7.1}, "mean_interband_ε2_from_800_to_2500_nm": 2.8}, "structure": {"cell": {"a": 6.694}, "sites": [["Sr", "1a", 0, 0, 0], ["Sr", "3c", 0, 0.5, 0.5], ["Bi", "1b", 0.5, 0.5, 0.5], ["Te", "3d", 0.5, 0, 0]], "relaxed_in": "r²SCAN+rVV10", "starting_structure": "a calculated one from the Alexandria database"}, "ground_state": {"method": "r²SCAN+rVV10", "program": "dft", "energy_above_hull_meV_per_atom": 105, "magnetic_order": "ferromagnetic", "kind_of_order_is_decided_in_this_method": false}, "notes_on_the_results": {"notes": ["With the transitions between bands, the lowest plasmon lies at 1.08 eV, where the mean ε₁ rises through zero and ε₂, with the free electrons' part, is 1.4.", "Up to 8 eV, the mean ε₂ of the transitions between bands has local peaks of 21 at 0.4 eV, 1.7 at 1.5 eV and 8.7 at 5.5 eV. It is already over 1 at 0.3 eV, the lowest energy that is looked at, so no onset is given. But it falls under 1 higher up. Counting only energies below 5 eV, it stays there longest from 1.75 eV, and that stretch ends at 2.69 eV. It is over 1 at the plasmon, so no clear window, in which it would stay under 1, opens there.", "Between 0.5 and 5 eV, a small sphere of it in water absorbs with its most prominent peak at 0.84 eV, where its cross-section for each volume is 48 μm² per μm³ and ε is −3.5 + 1.9i. The sphere's plasmon needs ε₁ near −3.5 and a small ε₂.", "The remaining notes are on the crystal's structure and ground state.", "The magnetic order is undecided, since the lowest states are too close to rank with confidence. DFT often gives a metal weak moments that the real one lacks, so this one's may not be real.", "Spin–orbit coupling takes the ground state's density of states at the Fermi level from 0.55 to 0.36 per eV per atom. So large a change may come from a sharp peak, and is then unreliable."]}, "run_times": {"this_property": ["r²SCAN+rVV10 single point with independent-particle optics (8 atoms, 500 k-points, 151 bands, k·p interpolation between the k-points, spin-polarised): 48 s on 16 vCPUs (Intel Xeon)."]}}